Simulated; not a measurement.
{"formula": "NaIn3Cr2Cl9", "space_group": "C2/m", "property": "magnetic ground state among collinear orders", "method": {"name": "r²SCAN+U+rVV10 (U = 1 eV on Cr)", "program": "dft", "known_error": "On oxides and halides with a U in our tests, it told rightly whether a magnet has a net moment or is an antiferromagnet in 158 of 184, missed measured ordered moments by 0.3 μB on average, and gave an order to 10 of 11 that really have none. Its competing phases and elements may have used any of our builds. Put on one zero, their energies agreed within 0.13 meV per atom in nine of ten, but about one magnetic run in fifty ended in another state."}, "notes": ["The moments are spins alone, and a site's is that within a sphere whose radius is about 0.4 of its atom's shortest bond.", "In our tests on five chlorides and bromides, the gap in r²SCAN with a U was up to 1.5 eV too narrow."], "caution": "Some of these results are doubtful; see the notes after them.", "structure": {"cell": {"a": 12.265, "b": 6.941, "c": 8.619, "beta": 90.56}, "sites": [["Na", "2a", 0, 0, 0], ["In", "2c", 0, 0, 0.5], ["In", "4i", 0.3241, 0, 0.1395], ["Cr", "4i", 0.3343, 0, 0.6611], ["Cl", "2d", 0, 0.5, 0.5], ["Cl", "4f", 0.25, 0.25, 0.5], ["Cl", "4i", 0.1729, 0, 0.8242], ["Cl", "8j", 0.0885, 0.2608, 0.1833]], "relaxed_in": "r²SCAN+U+rVV10 (U = 1 eV on Cr)", "starting_structure": "a calculated one from the Alexandria database"}, "values": {"magnetic_order": "ferromagnetic", "kind_of_order_is_decided_in_this_method": false, "net_moment_μB_per_formula_unit": 7.0, "magnetisation_T": 0.22, "site_moments_μB": {"Cr": 3.1}, "list_of_orders": [{"order": "parallel spins", "energy_meV_per_magnetic_atom": 0}, {"order": "spins opposed in none of the Cr–Cr pairs at 4.89 Å, none at 4.95 Å, none at 6.94 Å and all at 7.08 Å", "energy_meV_per_magnetic_atom": 0.7}, {"order": "spins opposed in half of the Cr–Cr pairs at 4.89 Å, none at 4.95 Å, all at 6.94 Å and all at 7.08 Å", "energy_meV_per_magnetic_atom": 0.9}, {"order": "spins opposed in half of the Cr–Cr pairs at 4.89 Å, none at 4.95 Å, all at 6.94 Å and none at 7.08 Å", "energy_meV_per_magnetic_atom": 1.2}, {"order": "spins opposed in all of the Cr–Cr pairs at 4.89 Å, all at 4.95 Å, none at 6.94 Å and none at 7.08 Å", "energy_meV_per_magnetic_atom": 177}]}, "ground_state": {"method": "r²SCAN+U+rVV10", "program": "dft", "energy_above_hull_meV_per_atom": 49}, "notes_on_the_results": {"notes": ["By their coarse meshes of k-points, the list's energies can be several meV off.", "The crystal's relaxation began in space group P-3m1 with 15 atoms in the primitive cell, and didn't keep that symmetry.", "The magnetic order is undecided, since the lowest states are too close to rank with confidence. The values are for one of them. The pairs that Cl bridges at over 140° are Cr–Cl–Cr at 4.89 Å (180°) and 4.95 Å (180°).", "This is the lowest state found from 13 collinear starts. The list's distances and energies, per Cr, are from rougher runs with fewer k-points, on the structure relaxed from parallel spins. In the rougher runs, an opposed order at +3.1 meV per Cr has a gap in r²SCAN+U+rVV10 that is 0.13 eV wider than parallel spins'. The list leaves out further states, from +3.1 up. In the list, the state at +177 is a metal.", "The electrons with a U may settle in several states, and this is the lowest that a search found in this cell. A run that starts from free atoms' orbitals, with high parallel spins, ends instead in a metal. That lies 3 meV per atom above the lowest state that a search of the orbitals finds, with both on a starting guess that a learned potential had relaxed and DFT hadn't."]}}